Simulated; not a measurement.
{"material": "Al(001) on AlF₃(01−12) (rhombohedral trifluoride structure)", "family": "metal films on oxides and halides", "design": {"metal": "Al(001)", "substrate": "AlF3(01-12)"}, "interface": "Al(001) on AlF₃(01−12) (rhombohedral trifluoride structure)", "metal_structure": "fcc", "model": "A clean film on a clean face, at 0 K. It is strained to a common cell with at least six of its atoms to a layer, and never to a smaller one or a multiple of that, even where the two lattices match, so it usually meets the face at many different sites. The work of adhesion is the work to part them, or twice the metal's surface energy if that is less. The contact angle follows from it by the Young–Dupré equation.", "method": "r²SCAN+rVV10 with PAW at 450 eV, in the DFT code. The learned potential PET-MAD searched for the face's reconstruction and the film's placing, and DFT relaxed the lowest that it found, with the ceramic's lower half held and the film's outer layers rigid. There is no dipole correction. Each material's crystal and surface energy, and an insulator's band edges, were calculated once beforehand, and aren't among this design's timed runs.", "check_against_measurements": {"summary": "The work of adhesion was compared with published wetting, mostly read at second hand (Harding 1970, Ogino 1973, Li 1992, Gladkikh 2015, and others). Nearly all is of liquid drops, whose works were divided by 0.78, the median ratio of the liquids' measured tensions to the calculated surface energies. On 46 pairs, changes were 0.73 J/m² off, against 0.84 for predicting none, but changes of substrate alone were no better than predicting none, and Fe, Co and Ni on silica came out about 1 J/m² too low. So the least change is supported only for a change of metal. A single contact angle, fitted to all pairs, does better, at 0.60. Pairs that reacted in the laboratory were left out, though some are allowed here, such as Ti on MgO. The angle was not scored, and the height and the barrier are unchecked. Three pairs that were found later, on Y₂O₃ and BaTiO₃, were missed by 0.4 to 0.6 J/m², and leave those figures nearly as they are. Only 16 of the listed crystals were compared, so the rest are unchecked, as are films of Sb, Bi and compounds.", "properties": {"work of adhesion": {"bar": "missed, with an error in a change of 0.73 J/m² where at most 0.45 was allowed, and 73% of signs right where 80% were needed", "least_change_taken_as_resolved": "0.8 J/m²"}}, "failed": {"a work of adhesion's change between two substrates": "an error in a change of 0.68 J/m², against a bar of 0.45 and 0.60 for predicting no change"}}, "warnings": ["This face is polar, so half of its outermost plane was moved to the slab's other side. A real one may be compensated otherwise."], "work_of_adhesion_J_per_m2": 0.38, "work_to_part_J_per_m2": 0.38, "work_to_part_before_sides_relax_J_per_m2": 0.86, "work_to_part_by_PET_MAD_J_per_m2": 0.33, "given_back_as_sides_relax_J_per_m2": {"film": 0.14, "ceramic": 0.34}, "contact_angle_degrees": 133, "metal_surface_energy_J_per_m2": 1.2, "ceramic_surface_energy_mean_of_both_faces_J_per_m2": 1.2, "first_layer_above_highest_ceramic_atom_angstrom": 1.77, "first_layer_to_nearest_ceramic_atom": {"Al–F": {"least_angstrom": 1.87, "mean_angstrom": 2.77, "film_atoms": 12, "film_atoms_near_the_least": 4, "near_means_within_angstrom": 0.35}, "Al–Al": {"least_angstrom": 2.8, "mean_angstrom": 3.77, "film_atoms": 12, "film_atoms_near_the_least": 1, "near_means_within_angstrom": 0.35}}, "in_the_top_angstrom_of_a_cell_of_the_bare_face": "1 F", "area_angstrom2": 96.1, "film_principal_strains": [0.0696, -0.0594], "angle_as_laid_between_film_shortest_in_plane_bond_and_face_shortest_repeat_degrees": 27.5, "k_mesh": [3, 3, 1], "electron_barrier_with_HSE06_edges_eV": 2.22, "ceramic_HSE06_gap_on_its_mesh_eV": 10.71, "barrier_range_over_the_middle_atoms_eV": 1.64, "barrier_definition": "The bulk's HSE06 conduction edge, lined up on the electrostatic potential at the slab's middle atoms, less the slab's r²SCAN+rVV10 Fermi level. The range is the span of those atoms' line-ups. That span is between single sites of a thin, relaxed slab, and isn't the mean's error. In 173 test designs the innermost atoms alone moved the mean by at most about 0.25 eV.", "bulk_HSE06_and_r2SCAN_edges_seconds_on_16_CPUs": 45, "crystals": ["AlF₃ is indexed in R-3c, with a = 4.802 Å, c = 12.491 Å, as DFT relaxed it. It started from the Crystallography Open Database's entry 1000467, which PET-MAD relaxed first."], "structure_relaxed_by_PET_MAD": {"cell_angstrom": [[0.0, 10.004, 0.0], [-9.603, -5.002, 0.0], [0.0, 0.0, 29.541]], "elements": ["F", "F", "F", "F", "F", "F", "F", "F", "F", "F", "F", "F", "Al", "Al", "Al", "Al", "Al", "Al", "Al", "Al", "F", "F", "F", "F", "F", "F", "F", "F", "F", "F", "F", "F", "F", "F", "F", "F", "F", "F", "F", "F", "F", "F", "F", "F", "Al", "Al", "Al", "Al", "Al", "Al", "Al", "Al", "F", "F", "F", "F", "F", "F", "F", "F", "F", "F", "F", "F", "F", "F", "F", "F", "F", "F", "F", "F", "F", "F", "F", "F", "Al", "Al", "Al", "Al", "Al", "Al", "Al", "Al", "F", "F", "F", "F", "F", "F", "F", "F", "F", "F", "F", "F", "Al", "Al", "Al", "Al", "Al", "Al", "Al", "Al", "Al", "Al", "Al", "Al", "Al", "Al", "Al", "Al", "Al", "Al", "Al", "Al", "Al", "Al", "Al", "Al", "Al", "Al", "Al", "Al", "Al", "Al", "Al", "Al", "Al", "Al", "Al", "Al", "Al", "Al", "Al", "Al", "Al", "Al", "Al", "Al", "Al", "Al", "Al", "Al"], "positions_angstrom": [[-1.917, 2.199, 5.5], [-1.917, 7.201, 5.5], [-6.719, -2.803, 5.5], [-6.719, 2.199, 5.5], [-3.512, 0.629, 6.813], [-3.512, 5.631, 6.813], [-8.314, 5.631, 6.813], [-8.314, 0.629, 6.813], [-3.908, 3.173, 6.856], [-3.908, -1.829, 6.856], [-8.71, -1.829, 6.856], [-8.71, 3.173, 6.856], [-4.8, 4.584, 7.382], [-4.8, -0.418, 7.382], [-9.601, -0.418, 7.382], [-9.601, 4.584, 7.382], [-2.433, 2.1, 7.082], [-2.433, 7.102, 7.082], [-7.235, -2.903, 7.082], [-7.235, 2.1, 7.082], [-1.445, 3.596, 7.564], [-1.445, 8.598, 7.564], [-6.246, -1.407, 7.564], [-6.246, 3.596, 7.564], [-1.032, 0.99, 7.54], [-1.032, 5.992, 7.54], [-5.834, 5.992, 7.54], [-5.834, 0.99, 7.54], [-2.861, 2.004, 8.924], [-2.861, 7.006, 8.924], [-7.662, -2.998, 8.924], [-7.662, 2.004, 8.924], [-4.255, 4.514, 9.027], [-4.255, -0.488, 9.027], [-9.056, -0.488, 9.027], [-9.056, 4.514, 9.027], [-0.957, 2.928, 10.357], [-0.957, 7.931, 10.357], [-5.759, -2.074, 10.357], [-5.759, 2.928, 10.357], [-1.443, 0.427, 10.357], [-1.443, 5.43, 10.357], [-6.245, 5.43, 10.357], [-6.245, 0.427, 10.357], [-2.401, 1.911, 10.707], [-2.401, 6.913, 10.707], [-7.202, -3.091, 10.707], [-7.202, 1.911, 10.707], [-4.802, 4.412, 10.707], [-4.802, -0.59, 10.707], [0.0, 4.412, 10.707], [0.0, 9.414, 10.707], [-3.367, 3.375, 11.118], [-3.368, -1.615, 11.103], [-8.159, -1.624, 11.117], [-8.164, 3.377, 11.119], [-3.833, 0.89, 11.114], [-3.846, 5.888, 11.093], [-8.633, -4.112, 11.117], [-8.628, 0.886, 11.12], [-0.48, 4.272, 12.478], [-0.463, 9.307, 12.494], [-5.282, -0.651, 12.498], [-5.278, 4.297, 12.519], [-1.892, 1.814, 12.449], [-1.952, 6.803, 12.503], [-6.615, -3.2, 12.404], [-6.629, 1.835, 12.419], [-3.4, 0.294, 14.057], [-3.396, 5.228, 13.971], [-8.164, 5.263, 13.856], [-8.146, 0.267, 13.834], [-3.842, 2.719, 14.044], [-3.865, 7.735, 13.904], [-8.663, -2.33, 13.875], [-8.624, 2.707, 14.034], [-4.842, 4.232, 14.276], [-4.848, -0.804, 14.232], [0.008, 4.215, 14.205], [-0.018, 9.238, 14.238], [-2.368, 1.744, 14.115], [-2.405, 6.712, 14.298], [-7.178, -3.285, 14.029], [-7.161, 1.719, 14.054], [-1.447, 3.178, 14.631], [-1.438, 8.222, 14.591], [-6.343, -1.82, 14.528], [-6.286, 3.161, 14.602], [-1.013, 0.726, 14.588], [-0.93, 5.686, 14.542], [-5.86, 5.707, 14.626], [-5.855, 0.687, 14.645], [-4.509, 4.155, 16.038], [-4.514, -1.005, 15.945], [-8.966, -0.866, 15.868], [-9.09, 4.346, 15.934], [-1.046, 12.361, 18.018], [-3.555, 11.47, 18.009], [-1.997, 9.072, 18.187], [-0.202, 16.522, 18.124], [-6.175, 10.424, 18.093], [-4.622, 8.26, 17.662], [-2.696, 16.522, 17.281], [-8.493, 9.036, 17.712], [-6.898, 6.683, 17.923], [-4.974, 13.918, 17.828], [-9.089, 5.081, 17.693], [-7.409, 12.776, 18.08], [-0.678, 14.513, 19.926], [-3.116, 13.453, 19.915], [-1.563, 10.9, 20.149], [0.137, 8.459, 20.014], [-5.505, 12.155, 20.088], [-3.977, 9.644, 20.052], [-2.222, 7.034, 20.028], [-7.931, 10.876, 20.102], [-6.339, 8.374, 20.02], [-4.633, 5.958, 19.605], [-8.702, 7.076, 19.999], [-7.039, 4.721, 19.963], [-1.117, 12.764, 22.046], [-3.518, 11.514, 22.046], [-1.917, 9.013, 22.046], [-0.317, 16.516, 22.046], [-5.919, 10.263, 22.046], [-4.318, 7.762, 22.046], [-2.718, 15.266, 22.046], [-8.319, 9.013, 22.046], [-6.719, 6.512, 22.046], [-5.118, 14.015, 22.046], [-9.12, 5.261, 22.046], [-7.519, 12.764, 22.046], [-0.717, 14.64, 24.041], [-3.118, 13.39, 24.041], [-1.517, 10.889, 24.041], [0.083, 8.388, 24.041], [-5.518, 12.139, 24.041], [-3.918, 9.638, 24.041], [-2.317, 7.137, 24.041], [-7.919, 10.889, 24.041], [-6.319, 8.388, 24.041], [-4.718, 5.886, 24.041], [-8.72, 7.137, 24.041], [-7.119, 4.636, 24.041]]}, "structure_relaxed_by_DFT": {"cell_angstrom": [[0.0, 10.004, 0.0], [-9.603, -5.002, 0.0], [0.0, 0.0, 29.541]], "elements": ["F", "F", "F", "F", "F", "F", "F", "F", "F", "F", "F", "F", "Al", "Al", "Al", "Al", "Al", "Al", "Al", "Al", "F", "F", "F", "F", "F", "F", "F", "F", "F", "F", "F", "F", "F", "F", "F", "F", "F", "F", "F", "F", "F", "F", "F", "F", "Al", "Al", "Al", "Al", "Al", "Al", "Al", "Al", "F", "F", "F", "F", "F", "F", "F", "F", "F", "F", "F", "F", "F", "F", "F", "F", "F", "F", "F", "F", "F", "F", "F", "F", "Al", "Al", "Al", "Al", "Al", "Al", "Al", "Al", "F", "F", "F", "F", "F", "F", "F", "F", "F", "F", "F", "F", "Al", "Al", "Al", "Al", "Al", "Al", "Al", "Al", "Al", "Al", "Al", "Al", "Al", "Al", "Al", "Al", "Al", "Al", "Al", "Al", "Al", "Al", "Al", "Al", "Al", "Al", "Al", "Al", "Al", "Al", "Al", "Al", "Al", "Al", "Al", "Al", "Al", "Al", "Al", "Al", "Al", "Al", "Al", "Al", "Al", "Al", "Al", "Al"], "positions_angstrom": [[-1.917, 2.199, 5.5], [-1.917, 7.201, 5.5], [-6.719, -2.803, 5.5], [-6.719, 2.199, 5.5], [-3.512, 0.629, 6.813], [-3.512, 5.631, 6.813], [-8.314, 5.631, 6.813], [-8.314, 0.629, 6.813], [-3.908, 3.173, 6.856], [-3.908, -1.829, 6.856], [-8.71, -1.829, 6.856], [-8.71, 3.173, 6.856], [-4.8, 4.584, 7.382], [-4.8, -0.418, 7.382], [-9.601, -0.418, 7.382], [-9.601, 4.584, 7.382], [-2.433, 2.1, 7.082], [-2.433, 7.102, 7.082], [-7.235, -2.903, 7.082], [-7.235, 2.1, 7.082], [-1.445, 3.596, 7.564], [-1.445, 8.598, 7.564], [-6.246, -1.407, 7.564], [-6.246, 3.596, 7.564], [-1.032, 0.99, 7.54], [-1.032, 5.992, 7.54], [-5.834, 5.992, 7.54], [-5.834, 0.99, 7.54], [-2.861, 2.004, 8.924], [-2.861, 7.006, 8.924], [-7.662, -2.998, 8.924], [-7.662, 2.004, 8.924], [-4.255, 4.514, 9.027], [-4.255, -0.488, 9.027], [-9.056, -0.488, 9.027], [-9.056, 4.514, 9.027], [-0.957, 2.928, 10.357], [-0.957, 7.931, 10.357], [-5.759, -2.074, 10.357], [-5.759, 2.928, 10.357], [-1.443, 0.427, 10.357], [-1.443, 5.43, 10.357], [-6.245, 5.43, 10.357], [-6.245, 0.427, 10.357], [-2.401, 1.911, 10.707], [-2.401, 6.913, 10.707], [-7.202, -3.091, 10.707], [-7.202, 1.911, 10.707], [-4.802, 4.412, 10.707], [-4.802, -0.59, 10.707], [0.0, 4.412, 10.707], [0.0, 9.414, 10.707], [-3.357, 3.386, 11.06], [-3.362, -1.602, 11.045], [-8.151, -1.61, 11.05], [-8.156, 3.387, 11.063], [-3.842, 0.902, 11.061], [-3.86, 5.9, 11.036], [-8.648, -4.101, 11.051], [-8.639, 0.897, 11.067], [-0.432, 4.269, 12.448], [-0.426, 9.318, 12.462], [-5.283, -0.64, 12.435], [-5.265, 4.278, 12.458], [-1.919, 1.833, 12.428], [-1.969, 6.804, 12.449], [-6.723, -3.195, 12.422], [-6.685, 1.836, 12.41], [-3.381, 0.299, 13.916], [-3.376, 5.198, 13.836], [-8.168, 5.274, 13.868], [-8.131, 0.28, 13.828], [-3.844, 2.717, 13.975], [-3.866, 7.739, 13.767], [-8.659, -2.299, 13.892], [-8.618, 2.728, 13.996], [-4.812, 4.236, 14.235], [-4.813, -0.802, 14.162], [0.017, 4.235, 14.212], [-0.022, 9.24, 14.237], [-2.375, 1.753, 14.131], [-2.443, 6.699, 14.33], [-7.188, -3.273, 14.14], [-7.159, 1.731, 14.093], [-1.449, 3.206, 14.557], [-1.452, 8.229, 14.498], [-6.306, -1.78, 14.452], [-6.266, 3.187, 14.52], [-1.01, 0.736, 14.518], [-0.921, 5.708, 14.44], [-5.789, 5.718, 14.506], [-5.801, 0.705, 14.539], [-4.489, 4.153, 15.978], [-4.401, -0.976, 15.828], [-8.992, -0.814, 15.867], [-9.159, 4.345, 15.922], [-1.139, 12.456, 17.882], [-3.581, 11.4, 17.845], [-1.996, 8.995, 18.05], [-0.303, 16.61, 17.968], [-6.167, 10.474, 17.913], [-4.631, 8.332, 17.563], [-2.793, 16.503, 17.103], [-8.482, 9.053, 17.694], [-6.876, 6.68, 17.646], [-5.034, 13.925, 17.756], [-9.14, 5.144, 17.669], [-7.476, 12.774, 17.909], [-0.7, 14.557, 19.772], [-3.115, 13.431, 19.751], [-1.546, 10.887, 19.977], [0.135, 8.45, 19.889], [-5.515, 12.16, 19.915], [-3.95, 9.626, 19.921], [-2.25, 7.06, 19.925], [-7.951, 10.889, 19.908], [-6.343, 8.372, 19.832], [-4.668, 6.039, 19.399], [-8.702, 7.1, 19.8], [-7.05, 4.742, 19.761], [-1.11, 12.769, 21.914], [-3.511, 11.518, 21.914], [-1.91, 9.017, 21.914], [-0.31, 16.52, 21.914], [-5.912, 10.268, 21.914], [-4.311, 7.766, 21.914], [-2.711, 15.27, 21.914], [-8.312, 9.017, 21.914], [-6.712, 6.516, 21.914], [-5.111, 14.019, 21.914], [-9.113, 5.265, 21.914], [-7.512, 12.769, 21.914], [-0.71, 14.644, 23.908], [-3.111, 13.394, 23.908], [-1.51, 10.893, 23.908], [0.09, 8.392, 23.908], [-5.512, 12.143, 23.908], [-3.911, 9.642, 23.908], [-2.31, 7.141, 23.908], [-7.912, 10.893, 23.908], [-6.312, 8.392, 23.908], [-4.711, 5.891, 23.908], [-8.712, 7.141, 23.908], [-7.112, 4.64, 23.908]]}, "run_times": ["search of a film's placings with PET-MAD (144 atoms): 177 s on 16 vCPUs (AMD EPYC).", "r²SCAN+rVV10 relaxation of a slab, 5 runs (48 to 144 atoms): 38 to 266 s each on 16 vCPUs (AMD EPYC).", "r²SCAN+rVV10 levels of a slab (144 atoms): 55 s on 16 vCPUs (AMD EPYC)."]}